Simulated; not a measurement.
{"formula": "Ba2Sc2O5", "space_group": "Pbam", "property": "quasiparticle band gap", "method": {"name": "G₀W₀ from r²SCAN, without phonons or spin–orbit coupling, but for the values that name the coupling", "program": "dft", "known_error": "In our tests on 25 oxides such as SnO₂, CaO and LaAlO₃, G₀W₀ from r²SCAN missed 12 measured band gaps by 0.4 eV on average, either way, and lay 0.3 above 13 edges of absorption."}, "notes": ["For the gap with spin–orbit coupling, each band edge is moved as the coupling moves it in r²SCAN.", "Excitons absorb light below this gap: by some tens of meV in a covalent semiconductor, by up to several tenths of an eV in an oxide, and by 1 to 4 eV where molecular ions or separate groups, such as NO₂⁻ or VO₄³⁻, hold them.", "The DFT code gives the quasiparticle levels, and our own scripts extrapolate them in plane waves and k-points and interpolate them onto a denser mesh of k-points.", "Coordinates of k are in the reciprocal axes of the conventional cell."], "values": {"band_gap_eV": 4.59, "gap_type": "indirect", "valence_top_at": "zone-boundary point k = (0.5, 0.5, 0.5)", "conduction_bottom_at": "zone-boundary point k = (0, 0, 0.5)", "least_direct_gap_eV": 4.72, "least_direct_gap_at": "zone-boundary point k = (0, 0, 0.5)", "numerical_error_eV": 0.1, "quasiparticle_weight_at_valence_top": 0.75, "quasiparticle_weight_at_conduction_bottom": 0.82, "gap_between_the_same_states_in_r²SCAN_eV": 3.14, "gap_between_the_same_states_with_bare_exchange_eV": 12.5, "band_gap_with_spin_orbit_eV": 4.59, "least_direct_gap_with_spin_orbit_eV": 4.72}, "structure": {"cell": {"a": 5.967, "b": 11.808, "c": 3.996}, "sites": [["Ba", "4g", 0.2344, 0.1264, 0], ["Sc", "4h", 0.2364, 0.8674, 0.5], ["O", "2b", 0, 0, 0.5], ["O", "4g", 0.1928, 0.4013, 0], ["O", "4h", 0.0202, 0.742, 0.5]], "relaxed_in": "r²SCAN", "starting_structure": "a calculated one from the Materials Project"}, "ground_state": {"method": "r²SCAN", "program": "dft", "energy_above_hull_meV_per_atom": 18, "band_gap_eV": 3.14, "magnetic_order": "none"}, "notes_on_the_results": {"notes": ["On 18 k-points, with the screening and the empty bands cut off at 100 eV, G₀W₀'s gap is an unconverged 4.09 eV. Extrapolating the mesh, from 8 and 18 points, changes that by 0.00 eV. Extrapolating the basis, by runs with harder PAW files and cutoffs of up to 260 eV on a coarser mesh, and by a remainder that is fitted to higher cutoffs in small cells, changes it by +0.51 eV. An edge lies between the mesh's points, where the correction is interpolated. The numerical error is about ±0.10 eV, mostly from the basis.", "Spin–orbit coupling changes r²SCAN's gap by under 0.02 eV."]}, "run_times": {"this_property": ["G₀W₀@r²SCAN quasiparticle energies with their ground state, 4 runs (18 atoms): from 26 s (4 k-points, 711 bands, 100 eV screening cutoff) to 2.4 min (4 k-points, 1,427 bands, 165 eV screening cutoff) on 4 vCPUs (AMD EPYC), summing to 4.5 min.", "G₀W₀@r²SCAN quasiparticle energies with their ground state, 2 runs (18 atoms): 27 s (18 k-points, 711 bands, 100 eV screening cutoff) and 2.1 min (4 k-points, 2,753 bands, 260 eV screening cutoff) on 16 vCPUs (AMD EPYC).", "r²SCAN single point with band energies, 2 runs (18 atoms, 32 k-points): 9 s (bands at 1 k-point) and 11 s (bands at 7 k-points) on 4 vCPUs (AMD EPYC).", "r²SCAN+SOC single point with band energies (18 atoms, 32 k-points, with a search for the band edges over many further k-points): 26 s on 16 vCPUs (AMD EPYC).", "Together these used 67 vCPU-minutes."]}}